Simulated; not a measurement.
{"formula": "Tb3WO6(BO3)", "space_group": "P6_3", "property": "refractive index and optical absorption", "method": {"name": "r²SCAN by independent particles, moved to HSE06's gap, without excitons, local fields, phonons or spin–orbit coupling", "program": "our DFT code"}, "notes": ["If p, d or f levels of W form a band edge, spin–orbit coupling mixes them, which can brighten a weak or forbidden transition, though not one that parity forbids. The 4f electrons of Tb are held in the core, so every transition from or to them is missing, and the real crystal can absorb light below these onsets.", "The onsets share the error of HSE06's gap. In our tests on 35 oxides of early transition metals to which it gave over 4 eV, HSE06's gap was always wider than the measured one, mostly an edge of absorption, by 1.0 eV on average.", "Coordinates of k are in the reciprocal axes of the conventional cell.", "The remaining notes are on the crystal's structure and ground state.", "Tb is calculated as trivalent, with its 4f electrons held in the core, so their moment and levels are left out. Its PAW file is pslibrary's, regenerated with an added f projector that was set by agreement with VASP.", "Tb's filled 4f level can really lie above the anions' bands, and narrow the gap greatly.", "The gap in r²SCAN is usually too narrow, unless a real 4f level lies inside it.", "The ground state's values with spin–orbit coupling are our DFT code's without it, plus the changes that VASP finds in r²SCAN, since our DFT code can't add it with our PAW files that hold 4f electrons in the core."], "caution": "Some of these results are doubtful; see the notes after them.", "values": {"refractive_index_at_long_wavelengths": 2.01, "electronic_permittivity": 4.05, "refractive_index_at_589_nm": 2.05, "refractive_index_at_589_nm_by_polarisation": {"across c": 2.04, "along c": 2.08}, "birefringence_at_long_wavelengths": 0.038, "birefringence_at_589_nm": 0.044, "abbe_number": 37, "onset_of_direct_absorption_at_1_per_μm_eV": 5.1, "onset_above_band_gap_eV": 0.22, "onset_of_direct_absorption_at_10_per_μm_eV": 5.44, "direct_absorption_at_589_nm_per_μm": 0, "efficiency_of_an_ideal_solar_cell_0.5_μm_thick_by_direct_absorption_percent": 0.0}, "structure": {"cell": {"a": 8.478, "c": 5.363}, "sites": [["Tb", "6c", 0.0833, 0.358, 0], ["W", "2b", "1/3", "2/3", 0.458], ["B", "2a", 0, 0, 0.3368], ["O", "6c", 0.0523, 0.181, 0.3462], ["O", "6c", 0.1337, 0.619, 0.2245], ["O", "6c", 0.1977, 0.7315, 0.6653]], "relaxed_in": "r²SCAN", "starting_structure": "a calculated one from the Materials Project"}, "ground_state": {"method": "r²SCAN", "program": "our DFT code", "energy_above_hull_meV_per_atom": 3, "magnetic_order_without_4f_moments": "none"}, "notes_on_the_results": {"notes": ["Every transition is moved up by 1.09 eV, which makes the least direct gap 4.95 eV, as in HSE06. The band gap in HSE06 is 4.88 eV, and without phonons nothing is absorbed between the two.", "The transition across r²SCAN's least direct gap, at a point near k = (0, 0, 0.04), is forbidden or nearly so: its Kane energy 2|p|²/m is under 0.01 eV. The first transition at that point whose mean Kane energy is 1 eV or more lies 0.51 eV higher.", "The polarisations' onsets lie close together: their spread, from where one reaches 1 per μm to where all do, is 0.01 eV.", "Up to 12 eV, the mean ε₂, smoothed, has peaks of 4.7 at 6.1 eV and 6.4 at 9.6 eV.", "Spin–orbit coupling, which is left out, narrows the least direct gap by an estimated 0.07 eV, and may move the onsets by as much."], "on_the_method": {"known_error": "We have no test with 4f electrons held in the core, and in our tests on 54 other crystals with direct gaps over 1.2 eV, it missed the refractive index measured below the gap by 3% on average."}}, "run_times": {"this_property": ["Our DFT code, HSE06 single point with band energies (28 atoms, 36 k-points, bands at 3 k-points): 3.0 min on 16 vCPUs (AMD EPYC).", "Our DFT code, r²SCAN single point with independent-particle optics, 2 runs (28 atoms, 96 k-points): 59 s (1 k-point for the optics, 86 empty bands) and 19 min (116 empty bands) on 4 vCPUs (AMD EPYC).", "Together these used 2.1 vCPU-hours."]}}